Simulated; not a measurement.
{"formula": "Ba2PtO3", "space_group": "Immm", "property": "band gap under pressure", "method": {"name": "r²SCAN, from cells of slightly less and more volume with the shape and atoms relaxed, at 0 K", "program": "dft", "known_error": "In our tests of r²SCAN on nine mostly stiff crystals without moments, the gap's dE/d ln V was on average 1.0 eV from the measured one and its dE/dP 7 meV per GPa, though a soft crystal's error per GPa can be many times that."}, "notes": ["The slopes leave out spin–orbit coupling, which can change them."], "caution": "Some of these results are doubtful; see the notes after them.", "structure": {"cell": {"a": 3.903, "b": 4.079, "c": 13.294}, "sites": [["Ba", "4i", 0, 0, 0.3548], ["Pt", "2a", 0, 0, 0], ["O", "2d", 0.5, 0, 0.5], ["O", "4i", 0, 0, 0.1554]], "relaxed_in": "r²SCAN", "starting_structure": "a calculated one, made by putting other elements into a structure from the Materials Project or the Crystallography Open Database and relaxing it with the learned potential PET-OMat"}, "values": {"gap_slope_with_pressure_meV_per_GPa": 7.9, "gap_slope_with_log_volume_eV": -0.77, "least_direct_gap_slope_with_log_volume_eV": null, "hydrostatic_bulk_modulus_GPa": 97.9}, "ground_state": {"method": "r²SCAN", "program": "dft", "energy_above_hull_meV_per_atom": 0, "band_gap_eV": 0.38, "band_gap_with_spin_orbit_eV": 0.4, "magnetic_order": "none"}, "notes_on_the_results": {"notes": ["With 1% less and more volume (steps of 0.01 in ln V), and the shape and atoms relaxed, the pressure changes by +1.00 and −0.96 GPa, which is a bulk modulus of 97.9 GPa. Each 1% of volume changes a by 0.51%, b by 0.22% and c by 0.27%.", "The r²SCAN gap changes by +8 meV when squeezed and by −8 meV when stretched, so dE/d ln V is −0.77 eV and dE/dP is 7.9 meV per GPa.", "The least direct gap changes by −15 meV when squeezed and by −13 meV when stretched. Those make no single slope. The squeezed side alone gives a dE/d ln V of 1.46 eV and the stretched side −1.32, and neither counts as a result.", "A slope of under 1 eV in the volume is within the method's error, so even its sign is unsure.", "The remaining notes are on the crystal's structure and ground state.", "In r²SCAN, a gap as narrow as this crystal's is often half the real one, or less."]}, "run_times": {"this_property": ["r²SCAN relaxation in a fixed cell, 6 runs (6 atoms, 392 k-points): from 11 s (1 step) to 18 s (4 steps) on 4 vCPUs (AMD EPYC), summing to 81 s.", "r²SCAN single point with band energies, 3 runs (6 atoms, 240 k-points, bands at 60 k-points): 8 to 11 s each on 4 vCPUs (AMD EPYC), summing to 28 s.", "Together these used 7.3 vCPU-minutes."]}}